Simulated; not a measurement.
{"series": "C atoms through sheets with one chalcogen vacancy in the upper face", "what_changes": "the sheet", "about": "These values are gathered from the members' own records, and the series may have further members that aren't given here. A pair of members is compared in the methods that have both. The methods disagree on it if two put it in opposite orders, each by more than any stated margin, and it's otherwise too close to tell if one is within that margin. Signs are counted likewise. A percentage is null where the mean size is within the margin. Agreement between methods doesn't show that they're right.", "quantities": [{"quantity": "the barrier for one neutral atom to pass through, from where it lands on the upper face (0 where it falls into the opening; a low one can hide a deep trap, as it leaves out the energy to get away), in eV", "methods_and_checks": ["Plane-wave PAW DFT in VASP 6.6.1, on a neutral, free-standing sheet. r²SCAN+rVV10 (in TaS₂ and NbS₂, rev-vdW-DF2) relaxed the minima and paths, which the learned potential PET-MAD-S 1.6 proposed, and the other functionals are single points at its structures. Energies are static, with no zero-point terms. This kind missed its only measured barrier: r²SCAN+rVV10 gives 4.2 eV for H through flat graphene, four times the 1.0 eV that one lab infers for it (Sun et al., arXiv:1912.09220), perhaps of another process. H's binding to graphene is within 3% of a value inferred from its lifetime on graphite, and Si's bond in graphene's vacancy within 4% of its imaged length. Six of seven observed sites or moments are right. The exception is H on h-BN, which is seen on B in a thin film, and here rests unbonded. Nothing is checked for the chalcogenides, or for a barrier at a defect. The search can miss a lower path or minimum. Two random cases that were searched again, harder and from another seed, gave the same within 1 meV, which is too few to say how often. The cell's size is still untested for atoms. The other functionals are at the main one's lattice constant, so part of their spread is strain. In graphene and h-BN, RPBE gains about 0.8 eV for each Å by which the sheet's bonds lengthen in all, which can be most of a low barrier, and rev-vdW-DF2 a third of that. "], "members": [{"member": "monolayer 1H-MoS₂", "note": "In r²SCAN+rVV10 the top lies 2.4 eV under the free atom, so the barrier and any rate are only those of moving between two bound sites, and not of getting free. 1 of the proposed minima didn't relax in DFT, and could be lower.", "r²SCAN+rVV10": 4.42, "HSE06+D3(BJ)": 4.21, "rev-vdW-DF2": 4.32, "RPBE+D3(0)": 4.37}, {"member": "monolayer 1H-WSe₂", "note": "In r²SCAN+rVV10 the top lies 2.4 eV under the free atom, so the barrier and any rate are only those of moving between two bound sites, and not of getting free.", "r²SCAN+rVV10": 5.09, "HSE06+D3(BJ)": 5.19, "rev-vdW-DF2": 4.9, "RPBE+D3(0)": 4.84}, {"member": "monolayer 1H-WS₂", "note": "In r²SCAN+rVV10 the top lies 1.8 eV under the free atom, so the barrier and any rate are only those of moving between two bound sites, and not of getting free.", "r²SCAN+rVV10": 5.2, "HSE06+D3(BJ)": 5.29, "rev-vdW-DF2": 5.04, "RPBE+D3(0)": 4.99}], "agreement": {"margin": 0.1, "all methods": {"on_each_member's_sign": {"agree": 3, "disagree": 0}, "on_each_pair's_order": {"agree": 2, "disagree": 0, "too_close_to_tell": 1}}, "HSE06+D3(BJ) against r²SCAN+rVV10": {"on_each_member's_sign": {"agree": 3, "disagree": 0}, "on_each_pair's_order": {"agree": 2, "disagree": 0, "too_close_to_tell": 1}, "mean_difference": -0.00667, "mean_absolute_difference_as_percent_of_the_mean_size": 2.7, "mean_absolute_difference_in_changes_between_members_as_percent_of_their_mean_size": 39.7}, "rev-vdW-DF2 against r²SCAN+rVV10": {"on_each_member's_sign": {"agree": 3, "disagree": 0}, "on_each_pair's_order": {"agree": 3, "disagree": 0}, "mean_difference": -0.15, "mean_absolute_difference_as_percent_of_the_mean_size": 3.1, "mean_absolute_difference_in_changes_between_members_as_percent_of_their_mean_size": 11.5}, "RPBE+D3(0) against r²SCAN+rVV10": {"on_each_member's_sign": {"agree": 3, "disagree": 0}, "on_each_pair's_order": {"agree": 3, "disagree": 0}, "mean_difference": -0.17, "mean_absolute_difference_as_percent_of_the_mean_size": 3.5, "mean_absolute_difference_in_changes_between_members_as_percent_of_their_mean_size": 25.6}}}, {"quantity": "the atom's binding energy in the deepest minimum that was found at the opening with the sheet's atoms in their places, from the free atom (positive where it binds), in eV", "methods_and_checks": ["Plane-wave PAW DFT in VASP 6.6.1, on a neutral, free-standing sheet. r²SCAN+rVV10 (in TaS₂ and NbS₂, rev-vdW-DF2) relaxed the minima and paths, which the learned potential PET-MAD-S 1.6 proposed, and the other functionals are single points at its structures. Energies are static, with no zero-point terms. This kind missed its only measured barrier: r²SCAN+rVV10 gives 4.2 eV for H through flat graphene, four times the 1.0 eV that one lab infers for it (Sun et al., arXiv:1912.09220), perhaps of another process. H's binding to graphene is within 3% of a value inferred from its lifetime on graphite, and Si's bond in graphene's vacancy within 4% of its imaged length. Six of seven observed sites or moments are right. The exception is H on h-BN, which is seen on B in a thin film, and here rests unbonded. Nothing is checked for the chalcogenides, or for a barrier at a defect. The search can miss a lower path or minimum. Two random cases that were searched again, harder and from another seed, gave the same within 1 meV, which is too few to say how often. The cell's size is still untested for atoms. The other functionals are at the main one's lattice constant, so part of their spread is strain. In graphene and h-BN, RPBE gains about 0.8 eV for each Å by which the sheet's bonds lengthen in all, which can be most of a low barrier, and rev-vdW-DF2 a third of that. "], "members": [{"member": "monolayer 1H-MoS₂", "note": "1 of the proposed minima didn't relax in DFT, and could be lower.", "r²SCAN+rVV10": 6.79, "HSE06+D3(BJ)": 7.0, "rev-vdW-DF2": 6.95, "RPBE+D3(0)": 6.62}, {"member": "monolayer 1H-WSe₂", "r²SCAN+rVV10": 7.48, "HSE06+D3(BJ)": 7.66, "rev-vdW-DF2": 7.6, "RPBE+D3(0)": 7.31}, {"member": "monolayer 1H-WS₂", "r²SCAN+rVV10": 6.99, "HSE06+D3(BJ)": 7.17, "rev-vdW-DF2": 7.14, "RPBE+D3(0)": 6.84}], "agreement": {"margin": 0.1, "all methods": {"on_each_member's_sign": {"agree": 3, "disagree": 0}, "on_each_pair's_order": {"agree": 3, "disagree": 0}}, "HSE06+D3(BJ) against r²SCAN+rVV10": {"on_each_member's_sign": {"agree": 3, "disagree": 0}, "on_each_pair's_order": {"agree": 3, "disagree": 0}, "mean_difference": 0.19, "mean_absolute_difference_as_percent_of_the_mean_size": 2.7, "mean_absolute_difference_in_changes_between_members_as_percent_of_their_mean_size": 4.3}, "rev-vdW-DF2 against r²SCAN+rVV10": {"on_each_member's_sign": {"agree": 3, "disagree": 0}, "on_each_pair's_order": {"agree": 3, "disagree": 0}, "mean_difference": 0.143, "mean_absolute_difference_as_percent_of_the_mean_size": 2.0, "mean_absolute_difference_in_changes_between_members_as_percent_of_their_mean_size": 5.8}, "RPBE+D3(0) against r²SCAN+rVV10": {"on_each_member's_sign": {"agree": 3, "disagree": 0}, "on_each_pair's_order": {"agree": 3, "disagree": 0}, "mean_difference": -0.163, "mean_absolute_difference_as_percent_of_the_mean_size": 2.3, "mean_absolute_difference_in_changes_between_members_as_percent_of_their_mean_size": 2.9}}}]}